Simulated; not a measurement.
{"formula": "Rb2InVBr6", "space_group": "I4/m", "property": "band gap", "method": {"name": "HSE06, without phonons or spin–orbit coupling", "program": "dft", "known_error": "In our tests on 44 magnetic insulators of 3d metals, HSE06 missed the measured gap, mostly an edge of absorption, by 0.7 eV on average, and was usually too wide."}, "notes": ["Whether the gap is direct is judged in the zone of the magnetic cell, which is twice as large as the crystal's primitive cell and folds its bands.", "HSE06 can hold up moments and open a false gap in a compound that is really a metal, as many with one d electron or a mixed valence are.", "HSE06 with spin–orbit coupling isn't set up here for magnets.", "Spin–orbit coupling, which is left out, may change this gap.", "The remaining notes are on the crystal's structure and ground state.", "r²SCAN+U+rVV10 can choose the wrong magnetic order, or give one to a crystal that really has none."], "caution": "The crystal's structure or ground state is in some doubt; see the notes after the results.", "values": {"band_gap_eV": 0.42, "gap_type": "indirect", "least_direct_gap_eV": 0.79, "band_gap_with_spin_orbit_eV": null, "sizes_of_the_largest_moments_within_atomic_spheres_μB": {"V": 2.54, "In": 0.3}}, "structure": {"cell": {"a": 7.507, "c": 11.234}, "sites": [["Rb", "4d", 0, 0.5, 0.25], ["In", "2a", 0, 0, 0], ["V", "2b", 0, 0, 0.5], ["Br", "4e", 0, 0, 0.2602], ["Br", "8h", 0.197, 0.3248, 0]], "relaxed_in": "r²SCAN+U+rVV10 (U = 1 eV on V)", "starting_structure": "a calculated one from the Alexandria database"}, "ground_state": {"method": "r²SCAN+U+rVV10", "program": "dft", "energy_above_hull_meV_per_atom": 97, "band_gap_eV": 0.0, "magnetic_order": "antiferromagnetic"}, "notes_on_the_results": {"notes": ["The remaining notes are on the crystal's structure and ground state.", "The crystal's relaxation began in space group R-3 with 10 atoms in the primitive cell, and didn't keep that symmetry, though it ended within 0.03 Å of some that it had lacked.", "The crystal comes out as a metal with its U, which suits insulators: a U favours moments, and an order of charges or orbitals that would open a gap can be missed."]}, "run_times": {"this_property": ["HSE06 single point with band energies, 3 runs (20 atoms, 18 k-points, spin-polarised): from 42 s to 56 s (both of those: bands at 6 k-points) on 32 vCPUs (Intel Xeon), summing to 2.5 min.", "PBEsol+U single point, 2 runs (20 atoms, 4 k-points, spin-polarised): 12 to 13 s each on 4 vCPUs (Intel Xeon).", "PBEsol+U search for the lowest filling of the orbitals (20 atoms, 4 k-points, spin-polarised, light settings): 12 s on 4 vCPUs (Intel Xeon).", "Together these used 84 vCPU-minutes."]}}